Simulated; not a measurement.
{"formula": "Ti3TaW", "space_group": "C2/m", "property": "Bader charges", "method": {"name": "r²SCAN, with Bader's analysis of the density", "program": "our DFT code", "known_error": "In our tests on over 100 crystals, our DFT code's and VASP's mean charges of an element differed by 0.01 e in the median, and by about 0.3 e at most, in perchlorates, where our DFT code's match a calculation with all the electrons."}, "notes": ["Sites are numbered by element in the order of the structure's list, and are given only where an element's atoms differ by 0.05 e or more.", "A Bader charge is not an oxidation state: in a salt it's usually smaller, and in an alloy it also counts how the atoms share the space.", "Our own script averages the atoms' charges, and gives any maximum of the density on a bond between two like atoms of a non-metal or metalloid to those atoms.", "Electrons between the atoms, as in an electride, count as an atom's unless the density has a maximum there.", "The values leave out spin–orbit coupling."], "structure": {"cell": {"a": 9.74, "b": 4.561, "c": 7.974, "beta": 106.95}, "sites": [["Ti", "4i", 0.1413, 0, 0.0764], ["Ti", "4i", 0.2347, 0, 0.7676], ["Ti", "4i", 0.3426, 0, 0.4554], ["Ta", "4i", 0.454, 0, 0.1573], ["W", "4i", 0.0478, 0, 0.3604]], "relaxed_in": "r²SCAN", "starting_structure": "a calculated one from the Alexandria database"}, "values": {"mean_charges_e": {"Ti": 0.89, "Ta": -0.75, "W": -1.92}, "charges_of_unlike_sites_e": {"Ti1": 0.75, "Ti2": 0.85, "Ti3": 1.07}, "mean_basin_volumes_Å3": {"Ti": 12.2, "Ta": 22.7, "W": 25.5}}, "ground_state": {"method": "r²SCAN", "program": "our DFT code", "energy_above_hull_meV_per_atom": 63, "magnetic_order": "none"}, "run_times": {"this_property": ["Our DFT code, r²SCAN single point with Bader charges (10 atoms, 576 k-points): 24 s on 16 vCPUs (AMD EPYC)."]}}